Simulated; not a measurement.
{"formula": "C8H7N3O", "space_group": "P2_1/c", "property": "effective masses", "method": {"name": "r²SCAN+rVV10 without spin–orbit coupling or phonons, as the bare bands' conductivity masses, averaged over each edge's carriers at 300 K", "program": "The DFT code and BoltzTraP2 26.3.1"}, "notes": ["A carrier's mass is the harmonic mean over directions.", "The distance to the next band is the least at one k-point, among the states within 0.1 eV of the edge.", "Values are capped at 50 mₑ. A heavier mass is only rough, and the interpolation's noise can make it far too light.", "Coordinates of k are in the reciprocal axes of the conventional cell.", "The remaining notes are on the crystal's structure and ground state.", "In a crystal of molecules, the gap in r²SCAN+rVV10 was typically 35 to 45% narrower than by G₀W₀ in our tests."], "caution": "Some of these results are doubtful; see the notes after them.", "structure": {"cell": {"a": 5.637, "b": 6.907, "c": 18.557, "beta": 102.61}, "sites": [["C", "4e", 0.0288, 0.1999, 0.1812], ["C", "4e", 0.0829, 0.7201, 0.0435], ["C", "4e", 0.0948, 0.1626, 0.2565], ["C", "4e", 0.1868, 0.1526, 0.136], ["C", "4e", 0.2791, 0.2458, 0.016], ["C", "4e", 0.3206, 0.0791, 0.2866], ["C", "4e", 0.4082, 0.0627, 0.1651], ["C", "4e", 0.4742, 0.0272, 0.2401], ["H", "4e", 0.0264, 0.7039, 0.2081], ["H", "4e", 0.1423, 0.7303, 0.8423], ["H", "4e", 0.2383, 0.6867, 0.0873], ["H", "4e", 0.2878, 0.1054, 0.389], ["H", "4e", 0.3538, 0.0411, 0.7362], ["H", "4e", 0.4752, 0.256, 0.5333], ["H", "4e", 0.4711, 0.5204, 0.3704], ["O", "4e", 0.3988, 0.0444, 0.3593], ["N", "4e", 0.107, 0.7247, 0.4774], ["N", "4e", 0.1271, 0.2033, 0.0602], ["N", "4e", 0.1511, 0.2061, 0.4496]], "relaxed_in": "r²SCAN+rVV10", "starting_structure": "a measured one from the Crystallography Open Database"}, "values": {"electron_mass_mₑ": 9.7, "electron_masses_by_direction_mₑ": {"along b": 6.0, "along a": 7.1, "normal to the ab plane": "over 50"}, "electron_density_of_states_mass_mₑ": 11, "effective_density_of_conduction_states_at_300_K_per_cm3": 9.3e+20, "conduction_bottom_at": "zone-boundary point k = (0, 0.5, 0)", "distance_to_the_next_conduction_band_eV": 0.0, "hole_mass_mₑ": 5.3, "hole_masses_by_direction_mₑ": {"at 16° from [101]": 2.7, "along b": 5.4, "at 21° from a": "over 50"}, "hole_density_of_states_mass_mₑ": 8.3, "effective_density_of_valence_states_at_300_K_per_cm3": 6.1e+20, "valence_top_at": "zone-boundary point k = (0.5, 0, 0)", "distance_to_the_next_valence_band_eV": 0.0}, "ground_state": {"method": "r²SCAN+rVV10", "program": "dft", "energy_above_hull_meV_per_atom": 235, "magnetic_order": "none"}, "notes_on_the_results": {"notes": ["Electrons, whose edge lies at the zone-boundary point k = (0, 0.5, 0): 6.01 mₑ along b, 7.06 along a and 360 normal to the ab plane, with a harmonic mean of 9.65. Their density-of-states mass, with all bands and valleys, is 11.1 mₑ. Two bands meet at the edge, to within 5 meV.", "Holes, whose edge lies at the zone-boundary point k = (0.5, 0, 0): 2.74 mₑ at 16° from [101], 5.40 along b and 71 at 21° from a, with a harmonic mean of 5.32. Their density-of-states mass, with all bands and valleys, is 8.35 mₑ. At the edge's own wavevector, the next band lies 0.16 eV lower. Among the states within 0.1 eV of the edge, that vertical distance falls to zero.", "A check of the slopes at some points suggests that the interpolation makes the holes about 9% too heavy.", "The remaining notes are on the crystal's structure and ground state.", "Its volume ends 7% smaller than in the measured structure from which it began. The calculation leaves out thermal and zero-point expansion."], "on_the_method": {"known_error": "We have no test on crystals of molecules or on bands as narrow as its electrons' and holes', whose masses depend strongly on the functional, and whose real carriers often hop as small polarons."}}, "run_times": {"this_property": ["r²SCAN+rVV10 single point with band energies, 7 runs (76 atoms, 16 k-points): from 7 s (bands at 2 k-points) to 3.1 min (bands at 320 k-points) on 16 vCPUs, summing to 8.8 min.", "BoltzTraP2, band interpolation and Boltzmann transport (76 atoms, 12 bands, 479 irreducible k-points): 14 s on 4 vCPUs (AMD EPYC).", "Together these used 2.4 vCPU-hours."]}}